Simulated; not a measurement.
{"formula": "Ta6IrSb", "space_group": "Pm-3", "property": "electric field gradients and quadrupole couplings", "method": {"name": "r²SCAN", "program": "dft", "known_error": "In our tests on 74 crystals, 83 quadrupole couplings of various elements lay typically 10% from the measured ones, and within 25% four times in five, though small ones can be far off."}, "notes": ["The gradients are for atoms at rest. Vzz is the tensor's principal value of largest size. A coupling is the size of eQVzz/h, for the isotope's tabulated quadrupole moment Q (Stone, IAEA, INDC(NDS)-0833, 2021).", "Spin–orbit coupling is left out, which can move the gradients at and beside Ta, Ir and Sb. In our tests it moved some heavy elements' by next to nothing, and Bi's in Bi₂Se₃ by over half."], "caution": "The crystal's structure or ground state is in some doubt; see the notes after the results.", "values": {"sites": {"Ta": {"Vzz_1e21_V_per_m2": 19.1, "asymmetry": 0.63, "Vzz_axis": "along ⟨100⟩", "isotope": "181Ta", "quadrupole_coupling_size_MHz": 1467, "highest_NQR_line_MHz": 301}, "Ir": {"Vzz_1e21_V_per_m2": 0.0}, "Sb": {"Vzz_1e21_V_per_m2": 0.0}}}, "structure": {"cell": {"a": 5.212}, "sites": [["Ta", "6f", 0.246, 0, 0.5], ["Ir", "1a", 0, 0, 0], ["Sb", "1b", 0.5, 0.5, 0.5]], "relaxed_in": "r²SCAN", "starting_structure": "a calculated one from the Open Quantum Materials Database"}, "ground_state": {"method": "r²SCAN", "program": "dft", "energy_above_hull_meV_per_atom": 88, "magnetic_order": "none"}, "notes_on_the_results": {"notes": ["By Löwdin's projections, Ta's d orbitals hold 4.17 electrons, and dxy + dx²−y² − (dxz + dyz)/2 − dz² is +0.11, with z along the axis of Vzz. These counts move charge from anions to cations, so they compare only between sites with like neighbours, and to about 0.03 electron. A positive imbalance makes Vzz more positive, but uneven p orbitals, which aren't counted, often outweigh it.", "The remaining notes are on the crystal's structure and ground state.", "Spin–orbit coupling takes the ground state's density of states at the Fermi level from 0.74 to 0.33 per eV per atom. So large a change may come from a sharp peak, and is then unreliable."]}, "run_times": {"this_property": ["r²SCAN single point with electric field gradients (8 atoms, 2,662 k-points): 11 s on 16 vCPUs (Intel Xeon).", "r²SCAN single point with electric field gradients (8 atoms, 1,372 k-points): 24 s on 4 vCPUs (Intel Xeon).", "r²SCAN single point (8 atoms, 686 k-points): 18 s on 4 vCPUs (Intel Xeon).", "Together these used 5.7 vCPU-minutes."]}}